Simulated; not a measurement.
{"formula": "CoSbS", "space_group": "Pbca", "property": "point defect", "of": {"defect": "N on S's site"}, "method": {"name": "HSE06 supercell at one k-point, with the atoms held where r²SCAN left them after a search in PBEsol, and corrected for its size", "program": "VASP 6.6.1, with our DFT code for the band gap and the permittivities, and pydefect 0.10.1 for the correction"}, "notes": ["Charges from +1 to −1 were calculated, in a supercell of 96 atoms whose images lie 11.8 Å apart. There, at one mean-value k-point, away from Γ, VASP relaxed ten defect structures with PBEsol, and then, with r²SCAN, the best at each charge that the defect held. A relaxation stops, often at its first step in the second functional, once it is predicted to gain under 4 meV more in the first or 8 meV in the second, and that gain is counted. One that runs out of steps may have up to 50 meV left. The size correction (after Kumagai and Oba) uses a static permittivity of 25 to 29 by axis."], "caution": "Some of these results are doubtful; see the notes after them.", "structure": {"cell": {"a": 5.845, "b": 5.924, "c": 11.669}, "sites": [["Co", "8c", 0.0152, 0.1801, 0.1401], ["Sb", "8c", 0.1297, 0.1916, 0.9305], ["S", "8c", 0.1254, 0.5563, 0.1859]], "relaxed_in": "r²SCAN", "starting_structure": "a calculated one from the Materials Project"}, "values": {"stable_charges": null, "transition_levels": null}, "ground_state": {"method": "r²SCAN", "program": "our DFT code", "energy_above_hull_meV_per_atom": 50, "magnetic_order": "none"}, "notes_on_the_results": {"notes": ["VASP then ran HSE06 on two of the defect's structures and on the perfect cell, with the atoms held. Those are the states that were stable in r²SCAN or might become so, and the hybrid hasn't tested any other charge. The valence-band top is the perfect cell's highest level, moved by r²SCAN's step from its k-point to the true top, and the gap of 1.0 eV is HSE06's by our DFT code. These values leave out spin–orbit coupling, which hardly changes the ground state's gap.", "Its levels in HSE06 aren't settled, since not every run finished soundly.", "Counting from the valence-band top, the study from r²SCAN's energies, in the same gap, has (0/−1) at 0.45 eV.", "These further numbers aren't settled. HSE06 has only a state at a charge of −1, and so no level.", "The remaining notes are on the crystal's structure and ground state.", "The crystal lies 50 meV per atom above another structure of this formula, a measured one (COD 9004094) in space group Pbca too but with its atoms arranged differently.", "In r²SCAN, a gap as narrow as this crystal's is often half the real one, or less."], "on_the_method": {"known_error": "Only two deep acceptors' levels were checked, which were 0.06 and 0.13 eV deeper than measured."}}, "run_times": {"this_property": ["Our DFT code, r²SCAN single point (24 atoms, 24 k-points): 30 s on 4 vCPUs (Intel Xeon).", "Our DFT code, HSE06 single point with band energies (24 atoms, 75 k-points, bands at 8 k-points): 9.8 min on 32 vCPUs (Intel Xeon).", "Our DFT code, HSE06 single point (24 atoms, 75 k-points): 4.2 min on 32 vCPUs (Intel Xeon).", "Our DFT code, r²SCAN single point with band energies (24 atoms, 75 k-points, bands at 4 k-points): 44 s on 4 vCPUs (Intel Xeon).", "Our DFT code, r²SCAN DFPT Γ-point phonons, permittivity and Born charges with their ground state (24 atoms, 100 k-points, further k-points of its own for the field's response): 8.1 min on 16 vCPUs (Intel Xeon).", "pydefect, finite-size charge corrections, 10 runs: 2 to 3 s each on 4 vCPUs, summing to 23 s.", "Its runs, timed or not, include those on the perfect crystal, and the semilocal search for the defect's structures."]}}